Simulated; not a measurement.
{"formula": "Zn2InGaO5", "space_group": "P6_3/mmc", "property": "refractive index and optical absorption", "method": {"name": "r²SCAN by independent particles, moved to HSE06's gap, without excitons, local fields, phonons or spin–orbit coupling", "program": "dft", "known_error": "In our tests on 54 crystals with direct gaps over 1.2 eV, it missed the refractive index measured below the gap by 3% on average, while Abbe numbers were about a quarter too high, and absorption near the edge was often only half the measured."}, "notes": ["The onsets share the error of HSE06's gap. In our tests on 31 oxides and halides of Zn, Cd, Ga, In, Ge, Sn or Sb, HSE06's gap was nearly always narrower than the measured one, by 0.55 eV on average.", "The remaining notes are on the crystal's structure and ground state.", "The gap of an oxide of Zn, Cd, In or tetravalent Sn in r²SCAN is often half the real one."], "values": {"refractive_index_at_long_wavelengths": 1.92, "electronic_permittivity": 3.67, "refractive_index_at_589_nm": 1.96, "refractive_index_at_589_nm_by_polarisation": {"across c": 1.97, "along c": 1.96}, "birefringence_at_long_wavelengths": 0.004, "birefringence_at_589_nm": 0.002, "abbe_number": 22, "onset_of_direct_absorption_at_1_per_μm_eV": 3.14, "onset_above_band_gap_eV": 0.08, "onset_of_direct_absorption_at_10_per_μm_eV": 4.42, "direct_absorption_at_589_nm_per_μm": 0, "efficiency_of_an_ideal_solar_cell_0.5_μm_thick_by_direct_absorption_percent": 3.0}, "structure": {"cell": {"a": 3.3, "c": 22.371}, "sites": [["Zn", "4f", "1/3", "2/3", 0.1357], ["In", "2a", 0, 0, 0], ["Ga", "2b", 0, 0, 0.25], ["O", "2c", "1/3", "2/3", 0.25], ["O", "4e", 0, 0, 0.1623], ["O", "4f", "1/3", "2/3", 0.0482]], "relaxed_in": "r²SCAN", "starting_structure": "a calculated one from the Materials Project"}, "ground_state": {"method": "r²SCAN", "program": "dft", "energy_above_hull_meV_per_atom": 16, "magnetic_order": "none"}, "notes_on_the_results": {"notes": ["Every transition is moved up by 1.24 eV, which makes the least direct gap 3.06 eV, as in HSE06. That is also its band gap.", "The transition across r²SCAN's least direct gap, at Γ, is forbidden or nearly so: its Kane energy 2|p|²/m is under 0.01 eV. The first transition at that point whose mean Kane energy is 1 eV or more lies 0.05 eV higher.", "Some polarisation reaches 1 per μm at 3.12 eV, and at 3.51 eV all of them do, a spread of 0.39 eV. By axis, it is first reached at 3.12 eV across c and 3.51 eV along c.", "Up to 10 eV, the mean ε₂, smoothed, has a peak of 2.9 at 8.6 eV.", "Sunlight (AM1.5G) offers 1.5 mA/cm² above the band gap of 3.06 eV, of which a film 500 nm thick on a mirror, with no reflection at its front, absorbs 1.2. With only the radiative loss of a perfect absorber with that gap, a film's efficiency would be 3.0%."]}, "run_times": {"this_property": ["HSE06 single point with band energies (18 atoms, 49 k-points, bands at 3 k-points): 55 s on 16 vCPUs (AMD EPYC).", "r²SCAN single point with independent-particle optics, 2 runs (18 atoms, 162 k-points): 20 s (1 k-point for the optics, 25 empty bands) and 9.8 min (49 empty bands) on 4 vCPUs (Intel Xeon).", "Together these used 55 vCPU-minutes."]}}